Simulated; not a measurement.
{"formula": "Zr3BN", "space_group": "Cmcm", "property": "plasma frequency and Fermi velocity", "method": {"name": "r²SCAN", "program": "The DFT code and BoltzTraP2 26.3.1", "known_error": "In our tests on 28 metals, its plasma frequencies missed the measured ones by 13% in the median and were mostly too high, most of all in the magnets Fe and FeSn, at 1.7 and 2.6 times the measured."}, "notes": ["BoltzTraP2 interpolated the bands from 630 irreducible k-points. The sums over the Fermi surface are at 300 K, without spin–orbit coupling. The plasma frequency is Drude's, unscreened. All electrons are taken to have one mean free path λ, which isn't calculated. Correlations that make electrons heavier are left out."], "structure": {"cell": {"a": 3.355, "b": 10.717, "c": 8.361}, "sites": [["Zr", "4c", 0, 0.0771, 0.25], ["Zr", "8f", 0, 0.3643, 0.0673], ["B", "4c", 0, 0.7413, 0.25], ["N", "4a", 0, 0, 0]], "relaxed_in": "r²SCAN", "starting_structure": "a calculated one from the Alexandria database"}, "values": {"plasma_frequency_eV": 3.1, "rms_fermi_velocity_1e5_m_per_s": 3.25, "resistivity_times_mean_free_path_1e-16_ohm_m2": 18.3, "lowest_plasma_frequency_eV": 2.54, "highest_plasma_frequency_eV": 3.54, "resistivity_times_mean_free_path_along_best_axis_1e-16_ohm_m2": 15.4, "resistivity_times_mean_free_path_along_worst_axis_1e-16_ohm_m2": 25.9}, "ground_state": {"method": "r²SCAN", "program": "dft", "energy_above_hull_meV_per_atom": 74, "magnetic_order": "none"}, "notes_on_the_results": {"notes": ["The plasma frequency is 3.54 eV along a, 3.14 along c and 2.54 along b, with a root mean square of 3.10. On their own k-mesh, these sums have 0.52 states per eV and atom at the Fermi level.", "The resistivity times λ is 15.4 × 10⁻¹⁶ Ω m² along c, 16.6 along a and 25.9 along b, with a harmonic mean of 18.3."]}, "run_times": {"this_property": ["r²SCAN single point with band energies, 5 runs (10 atoms, 288 k-points): from 10 s (bands at 114 k-points) to 21 s (bands at 630 k-points) on 16 vCPUs (AMD EPYC), summing to 65 s.", "BoltzTraP2, band interpolation and Boltzmann transport, 3 runs (10 atoms): from 3 s (7 bands, 114 irreducible k-points) to 5 s (8 bands, 630 irreducible k-points) on 4 vCPUs (AMD EPYC), summing to 11 s.", "Together these used 18 vCPU-minutes."]}}